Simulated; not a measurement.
{"material": "amorphous SiO₂/largely crystalline HfO₂ with an oxide layer of 75% Gd and 25% Lu", "family": "dipole layers between amorphous silica and largely crystalline hafnia", "design": {"dopant": "Gd", "codopant": "Lu", "share": 25}, "added_cations_1e14_per_cm2": {"Gd": 5.44, "Lu": 1.81}, "method": "Learned potentials made this structure. NEP89 quenched the two films, and PET-MAD relaxed them, and then, with every mass set to 25 u, melted the middle of the stack at 5000 K, held it at 3200 K for 4.5 ps, cooled it to 1400 K in 9 ps and then to 100 K, and relaxed it. r²SCAN in VASP at 420 eV (PAW, Γ point, dipole correction) then relaxed it for up to 12 steps, towards 0.12 eV/Å. Atoms tagged 0 stayed where the potentials put them, and those tagged 2 moved as one body. A threshold shift is the vacuum step of a blank, which is the same stack with a layer of HfO₂, less this stack's. The learned potential is poor for open 4f shells, so it melted Y in place of Gd, and only the DFT relaxation tells the two apart. There Gd is trivalent, with its 4f electrons held in the core, so their levels are left out of the gap. Our DFT code has no PAW file of Eu, Gd or Yb with 4f in the core, so VASP calculated these cells. The undoped ones are our DFT code's.", "check_against_measurements": "This method missed its check: for six elements, differences between mean shifts were 0.32 V off, where 0.25 was allowed and predicting no change gives 0.44. That supports a large change's direction, and not its size. The other quantities are unchecked. Measured with Gd alone, in other stacks: about −0.35 V from a cap of unknown dose, though +0.11 V without the gate's silicon overlayer (Caraveo-Frescas et al., Applied Physics Letters, 2012). No measured shift was compared for Lu.", "limits": "There is no silicon channel, gate metal or fixed charge, and the layer was put at the interface by hand. The potentials have no explicit long-range electrostatics. PET-MAD's energies favour large dipoles more than r²SCAN's do, so it probably exaggerates differences between layers. The slab's free faces can set its gap. The melt's height is fixed by an assumed volume for each oxide, which the added thickness mostly repeats.", "note": "This is one small glass. Its step scatters from glass to glass by 0.6 to 1.2 V, depending on the layer, so only the mean of many is a prediction. A state's shares are of its weight inside VASP's PAW spheres, and another division would give other shares.", "zero_of_the_shifts": "The blank only adds HfO₂ to HfO₂, which should shift nothing, yet its vacuum step lies 0.26 ± 0.05 V from that of the stack with no layer, for an unknown cause. So the zero of these shifts is unsure by about that much, and those from the blank were mostly more negative than the measured ones.", "threshold_shift_of_all_cells_V": {"mean": -0.464, "standard_error": 0.085, "cells": 128, "mean_from_the_stack_with_no_layer": -0.2}, "r2SCAN": {"vacuum_step_hafnia_less_silica_eV": -2.355, "slab_gap_eV": 3.616, "highest_filled_state_shares": {"O": 0.96, "Si": 0.01, "Hf": 0.0, "Gd": 0.02, "Lu": 0.02}, "lowest_empty_state_shares": {"O": 0.14, "Si": 0.0, "Hf": 0.86, "Gd": 0.0, "Lu": 0.0}, "threshold_shift_V": 0.71, "largest_force_left_eV_per_angstrom": 0.829, "dopants": {"Gd": {"effective_coordination_number": 5.17, "oxygen_bond_angstrom": 2.303, "share_of_its_oxygens_on_Si": 0.39, "share_of_its_oxygens_on_Hf": 0.65}, "Lu": {"effective_coordination_number": 5.39, "oxygen_bond_angstrom": 2.182, "share_of_its_oxygens_on_Si": 0.5, "share_of_its_oxygens_on_Hf": 0.67}}, "Si_O_Si_bridges": 42, "oxygens_on_one_Si": 12, "O_O_bonds": 0}, "structure_from_the_learned_potentials": {"cell_angstrom": [10.5, 10.5, 29.0], "elements": "O Si Si O O Si Si O O Si O O Si O O O O O Si O O O O O O O O O Si O O Si O O O Si Si O O O Si O O O Si O O Si O O Si Si Si O Si O O O O Si O O Si Si Si O Si Si O O O O O O Hf O Hf Hf O O O O Hf Hf O Hf O O O O O O Hf Hf O O Hf Hf O O Hf O O Hf Hf O O O O Hf Hf O O Hf O O Hf O O O O O Hf O O Hf O Hf O Hf O O O O Hf O O O Hf O O O O Hf O Gd O O O O Gd O Gd O Gd O Lu Lu O Gd O Gd O O", "tags": "01110100000101101000111101010101000000001111011110100011100101011101100111221122212122111222121122112212222111121121112212121211122222121122112111111111111111111111", "positions_angstrom": [[0.079, 10.281, 7.618], [7.365, 3.224, 13.969], [7.886, 0.36, 15.06], [0.709, 3.482, 9.729], [1.404, 2.57, 7.414], [7.049, 3.561, 9.037], [5.028, 10.358, 6.982], [2.867, 2.865, 5.304], [10.083, 4.404, 7.637], [9.795, 4.608, 6.026], [2.537, 8.238, 8.386], [8.454, 4.418, 13.998], [1.362, 2.436, 5.792], [2.444, 0.414, 12.327], [4.151, 9.46, 10.908], [9.0, 10.304, 5.458], [9.116, 8.935, 12.057], [5.268, 10.115, 8.561], [1.043, 3.939, 8.214], [8.203, 4.44, 5.675], [8.725, 9.205, 9.321], [7.748, 7.134, 10.864], [8.53, 3.291, 9.644], [0.758, 9.208, 9.945], [4.459, 1.349, 6.678], [1.577, 8.064, 12.562], [0.972, 0.906, 5.402], [5.625, 7.67, 9.478], [0.024, 10.211, 5.98], [10.047, 2.637, 11.871], [4.045, 9.175, 6.449], [5.46, 2.645, 11.532], [6.815, 3.069, 7.458], [0.403, 8.743, 5.459], [2.076, 5.134, 7.819], [9.358, 0.05, 8.67], [3.682, 5.298, 8.041], [0.218, 3.483, 5.265], [10.279, 6.094, 5.576], [7.656, 1.917, 5.339], [6.4, 6.441, 10.214], [5.473, 5.95, 11.483], [6.604, 0.495, 16.094], [4.184, 3.651, 11.67], [0.621, 7.326, 6.199], [3.866, 5.327, 9.628], [4.988, 1.191, 11.969], [5.404, 9.239, 9.927], [6.735, 9.584, 10.826], [2.228, 7.192, 5.988], [1.381, 6.667, 11.812], [4.264, 2.882, 6.15], [7.805, 0.562, 6.204], [8.265, 0.832, 7.749], [3.963, 10.421, 12.254], [6.009, 2.746, 9.994], [6.755, 5.185, 9.231], [6.435, 10.212, 6.2], [4.238, 3.925, 7.407], [4.035, 5.189, 11.226], [4.31, 6.599, 7.287], [1.109, 6.693, 10.201], [3.308, 7.849, 6.997], [9.887, 2.644, 10.288], [1.099, 7.916, 9.082], [9.87, 1.055, 9.851], [7.058, 3.302, 5.887], [8.141, 8.759, 10.777], [2.759, 5.769, 12.025], [5.545, 3.432, 5.27], [0.199, 7.421, 7.784], [6.612, 3.184, 12.538], [1.823, 7.306, 19.746], [1.58, 6.124, 17.503], [4.185, 3.824, 22.209], [0.303, 3.827, 23.683], [5.758, 9.184, 19.598], [3.17, 7.321, 18.153], [5.6, 5.579, 21.726], [3.071, 5.574, 21.921], [2.745, 0.323, 23.732], [6.929, 3.855, 20.013], [6.848, 2.073, 23.309], [0.458, 5.688, 19.46], [8.322, 5.574, 21.921], [6.849, 9.073, 23.309], [4.449, 9.098, 18.057], [6.805, 0.444, 19.591], [9.767, 7.348, 20.056], [7.994, 7.323, 23.733], [5.554, 3.827, 23.681], [5.598, 2.077, 21.724], [5.206, 2.12, 16.416], [1.6, 9.072, 23.311], [4.22, 5.568, 18.084], [9.627, 3.914, 20.104], [1.599, 5.573, 23.312], [4.186, 7.324, 22.21], [6.347, 3.489, 15.209], [6.889, 5.573, 17.964], [1.599, 2.073, 23.309], [0.304, 0.327, 23.682], [1.446, 1.366, 17.363], [9.437, 3.824, 22.209], [9.436, 7.326, 22.209], [0.303, 7.329, 23.685], [0.349, 2.078, 21.726], [1.895, 9.129, 17.858], [9.652, 0.22, 20.016], [8.301, 7.138, 17.237], [5.531, 5.386, 19.629], [3.072, 9.073, 21.921], [7.255, 8.559, 18.341], [8.264, 3.883, 18.551], [7.995, 0.323, 23.732], [3.954, 0.5, 16.269], [0.559, 10.126, 16.529], [4.402, 3.832, 20.145], [2.744, 7.321, 23.734], [3.071, 2.076, 21.92], [4.372, 0.293, 20.046], [8.321, 9.075, 21.921], [3.154, 0.318, 18.275], [2.745, 3.823, 23.735], [1.67, 0.388, 19.744], [9.435, 0.325, 22.208], [4.168, 2.108, 18.214], [5.634, 2.166, 19.644], [9.853, 9.059, 17.869], [4.184, 0.325, 22.208], [5.553, 0.328, 23.682], [0.35, 5.579, 21.727], [8.322, 2.075, 21.919], [5.553, 7.327, 23.685], [0.526, 9.007, 19.625], [0.35, 9.077, 21.725], [1.165, 9.093, 15.097], [9.206, 0.317, 16.03], [6.85, 5.573, 23.311], [5.6, 9.077, 21.726], [4.724, 7.316, 19.97], [6.657, 2.607, 17.844], [7.995, 3.823, 23.734], [0.426, 2.036, 19.535], [1.406, 3.788, 19.096], [5.032, 9.216, 15.512], [9.59, 7.205, 15.616], [6.92, 7.069, 15.686], [8.04, 1.728, 14.19], [9.36, 2.184, 18.218], [8.405, 7.494, 13.848], [7.621, 9.434, 14.373], [5.343, 5.498, 16.173], [3.736, 7.249, 16.037], [2.127, 3.851, 16.991], [0.198, 5.978, 12.732], [0.737, 9.841, 11.864], [8.352, 0.201, 18.208], [9.427, 5.539, 18.028], [1.337, 6.877, 15.229], [4.513, 9.653, 13.573], [10.479, 3.992, 13.465], [1.194, 4.588, 15.182], [4.018, 3.694, 16.022]]}, "structure_after_r2SCAN": {"cell_angstrom": [10.5, 10.5, 29.0], "elements": "O Si Si O O Si Si O O Si O O Si O O O O O Si O O O O O O O O O Si O O Si O O O Si Si O O O Si O O O Si O O Si O O Si Si Si O Si O O O O Si O O Si Si Si O Si Si O O O O O O Hf O Hf Hf O O O O Hf Hf O Hf O O O O O O Hf Hf O O Hf Hf O O Hf O O Hf Hf O O O O Hf Hf O O Hf O O Hf O O O O O Hf O O Hf O Hf O Hf O O O O Hf O O O Hf O O O O Hf O Gd O O O O Gd O Gd O Gd O Lu Lu O Gd O Gd O O", "tags": "01110100000101101000111101010101000000001111011110100011100101011101100111221122212122111222121122112212222111121121112212121211122222121122112111111111111111111111", "positions_angstrom": [[0.079, 10.281, 7.618], [7.286, 3.42, 13.601], [7.706, 0.561, 14.657], [0.682, 3.475, 9.728], [1.404, 2.57, 7.414], [7.023, 3.524, 9.026], [5.028, 10.358, 6.982], [2.867, 2.865, 5.304], [10.083, 4.404, 7.637], [9.795, 4.608, 6.026], [2.537, 8.238, 8.386], [8.372, 4.617, 13.73], [1.362, 2.436, 5.792], [2.426, 0.504, 12.131], [4.107, 9.514, 10.785], [9.0, 10.304, 5.458], [9.096, 8.989, 11.969], [5.268, 10.115, 8.561], [1.043, 3.939, 8.214], [8.203, 4.44, 5.675], [8.694, 9.186, 9.262], [7.703, 7.144, 10.899], [8.488, 3.259, 9.67], [0.732, 9.154, 10.053], [4.459, 1.349, 6.678], [1.8, 8.033, 12.488], [0.972, 0.906, 5.402], [5.61, 7.645, 9.494], [0.024, 10.211, 5.98], [10.034, 2.576, 11.854], [4.045, 9.175, 6.449], [5.4, 2.628, 11.358], [6.815, 3.069, 7.458], [0.403, 8.743, 5.459], [2.076, 5.134, 7.819], [9.358, 0.05, 8.67], [3.682, 5.298, 8.041], [0.218, 3.483, 5.265], [10.279, 6.094, 5.576], [7.656, 1.917, 5.339], [6.354, 6.414, 10.246], [5.407, 5.945, 11.53], [6.458, 0.767, 15.724], [4.093, 3.585, 11.537], [0.621, 7.326, 6.199], [3.878, 5.369, 9.621], [5.026, 1.208, 11.996], [5.396, 9.226, 9.887], [6.707, 9.576, 10.808], [2.228, 7.192, 5.988], [1.425, 6.687, 11.704], [4.264, 2.882, 6.15], [7.805, 0.562, 6.204], [8.265, 0.832, 7.749], [3.926, 10.459, 12.113], [5.895, 2.641, 9.814], [6.719, 5.143, 9.298], [6.435, 10.212, 6.2], [4.238, 3.925, 7.407], [3.992, 5.152, 11.201], [4.31, 6.599, 7.287], [1.176, 6.663, 10.116], [3.308, 7.849, 6.997], [9.864, 2.617, 10.27], [1.092, 7.952, 9.071], [9.864, 1.04, 9.842], [7.058, 3.302, 5.887], [8.117, 8.777, 10.711], [2.68, 5.655, 12.005], [5.545, 3.432, 5.27], [0.199, 7.421, 7.784], [6.595, 3.403, 12.154], [1.536, 7.582, 19.291], [1.341, 6.273, 17.206], [3.884, 4.014, 21.666], [0.002, 4.017, 23.14], [5.465, 9.41, 19.095], [2.927, 7.486, 17.726], [5.299, 5.769, 21.183], [2.769, 5.764, 21.378], [2.443, 0.513, 23.188], [6.617, 4.023, 19.555], [6.547, 2.263, 22.766], [0.194, 5.866, 18.957], [8.021, 5.765, 21.378], [6.548, 9.263, 22.766], [4.153, 9.276, 17.592], [6.474, 0.674, 19.016], [9.445, 7.527, 19.492], [7.693, 7.513, 23.19], [5.252, 4.017, 23.138], [5.296, 2.267, 21.181], [4.974, 2.312, 15.91], [1.298, 9.262, 22.768], [3.935, 5.674, 17.58], [9.316, 4.103, 19.608], [1.298, 5.763, 22.768], [3.885, 7.514, 21.667], [6.214, 3.654, 14.792], [6.644, 5.803, 17.578], [1.298, 2.263, 22.766], [0.002, 0.517, 23.139], [1.196, 1.49, 16.752], [9.135, 4.014, 21.666], [9.134, 7.516, 21.666], [0.001, 7.519, 23.142], [0.047, 2.268, 21.182], [1.634, 9.239, 17.203], [9.344, 0.42, 19.524], [8.148, 7.362, 16.904], [5.257, 5.56, 19.123], [2.77, 9.263, 21.378], [6.944, 8.812, 17.841], [7.959, 4.076, 18.096], [7.693, 0.513, 23.189], [3.807, 0.654, 15.801], [0.294, 10.29, 15.987], [4.09, 4.022, 19.622], [2.443, 7.511, 23.191], [2.77, 2.266, 21.377], [4.054, 0.5, 19.51], [8.02, 9.265, 21.378], [2.882, 0.495, 17.675], [2.444, 4.013, 23.192], [1.345, 0.538, 19.134], [9.134, 0.515, 21.665], [3.821, 2.32, 17.673], [5.291, 2.369, 19.114], [9.562, 9.26, 17.401], [3.883, 0.515, 21.665], [5.251, 0.518, 23.139], [0.049, 5.769, 21.184], [8.02, 2.265, 21.376], [5.251, 7.517, 23.142], [0.256, 9.197, 19.1], [0.048, 9.267, 21.182], [0.646, 9.517, 14.296], [8.995, 0.59, 15.653], [6.548, 5.763, 22.768], [5.298, 9.267, 21.183], [4.424, 7.489, 19.431], [6.294, 2.906, 17.376], [7.694, 4.013, 23.19], [0.104, 2.21, 19.04], [1.111, 3.93, 18.712], [5.105, 9.301, 15.272], [9.486, 7.434, 15.392], [6.787, 7.272, 15.346], [7.89, 1.893, 13.759], [9.035, 2.383, 17.753], [8.32, 7.573, 13.567], [7.398, 9.59, 14.097], [5.16, 5.684, 15.667], [3.49, 7.413, 15.663], [2.074, 4.074, 16.68], [0.141, 6.203, 12.63], [0.728, 9.818, 12.034], [8.085, 0.396, 17.73], [9.172, 5.674, 17.561], [1.238, 7.132, 14.748], [4.4, 9.564, 13.367], [10.428, 4.136, 13.261], [1.117, 4.887, 14.91], [3.854, 3.874, 15.459]]}, "run_times": ["melt and quench of 2 cells with the learned potential PET-MAD, 64 runs (164 atoms): 1,991 to 5,593 s each on 4 vCPUs (AMD EPYC, Intel Xeon).", "r²SCAN relaxation in VASP, 128 runs (164 atoms): 2,190 to 6,919 s each on 16 vCPUs (AMD EPYC, Intel Xeon).", "a step, with no result as it stopped with an error, 8 runs: 3,705 to 4,633 s each on 16 vCPUs (AMD EPYC, Intel Xeon)."]}